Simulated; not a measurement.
{"formula": "GaAs", "space_group": "F-43m", "property": "a dopant's or impurity's charge states, levels and formation energy", "of": {"defect": "interstitial H"}, "series": ["Guests between the atoms in GaAs (F-43m)", "H between the atoms in different crystals"], "results": {"r²SCAN": {"method": {"name": "r²SCAN supercell at one k-point, searched from several starting structures in PBEsol, corrected for its size, and set against HSE06's band edges, with the energies of the states that are stable or nearly so from a larger supercell of 128 atoms at four k-points", "program": "VASP 6.6.1 for the supercells and the alignment of the band edges, and our DFT code for the host's permittivities, gap in HSE06 and competing phases, with our own scripts for the search, the relaxations and the size correction", "known_error": "As it's run here, 10 levels of interstitial hydrogen were 0.07 eV from measured ones on average, or 25% of their mean depth, and mostly too deep. The tests of the method as it's run here weren't blind: the calculation, and our rules for which values count, were refined after results on those cases had been seen, though nothing was fitted to them. With earlier builds and no larger supercell, a blind test passed our mark on hydrogen in eight semiconductors, whose depths were 0.07 eV from measured ones on average (17% of the mean depth). Formation energies were checked only for 8 interstitial 3d metals in Si, and were 0.43 eV (16%) from measured ones on average, and mostly too low.", "formation_energies": "They are VASP's, all shifted by under 0.01 eV, which is our DFT code's difference from it on single points at a charge of +1, each with its own elements. That is because VASP's PAW files here are lighter."}, "values": {"host_band_gap_in_HSE06_eV": 1.36, "stable_charges": [1, -1], "transition_levels": [{"charges": "+1/-1", "above_valence_band_eV": 0.86, "below_conduction_band_eV": 0.5}], "formation_energy_with_fermi_level_at_valence_band_top_eV": {"+1": 1.46, "-1": 3.18}, "formation_energy_with_fermi_level_in_mid_gap_eV": 2.14, "growth_for_these_energies": {"favours_the_defect": "most", "chemical_potentials_from_elements_at_0_K_eV": {"H": -0.71}, "in_equilibrium_with": ["H₂ gas at 1000 K and 1 bar"]}}, "bader_charges": {"method": "Bader's partition of r²SCAN's density in our DFT code, on VASP's structures and spins, in units of e. They are usually much smaller than formal charges.", "by_the_cell's_charge": {"+1": {"guest": -0.32, "nearest_neighbours": [{"element": "Ga", "count": 1, "mean_charge": 0.77, "in_the_perfect_crystal": 0.77}, {"element": "As", "count": 1, "mean_charge": -0.26, "in_the_perfect_crystal": -0.77}]}, "−1": {"guest": -0.48, "nearest_neighbours": [{"element": "Ga", "count": 1, "mean_charge": 0.88, "in_the_perfect_crystal": 0.77}]}}}, "second_code": {"method": "Our DFT code repeated the stable states in r²SCAN as single points on VASP's structures and spins, with its own PAW files and its own energies of the elements. It then searched each for a lower electronic state, with the spin free and the atoms held. The structures, the band edges, any change in a larger supercell and any hydrogen-like estimate are taken from the first calculation, so those aren't checked.", "levels_above_valence_band": {"(+1/−1)": {"VASP_eV": 0.86, "dft_eV": 0.86, "difference_as_percent_of_the_gap": 0.5}}, "formation_energy_from_the_elements_in_mid_gap": {"VASP_eV": 1.43, "dft_eV": 1.43, "difference_as_percent": 0.0}, "search_by_charge": {"+1": "It found no state more than 0.05 eV lower.", "−1": "It found no state more than 0.05 eV lower."}}}, "HSE06": {"method": {"name": "HSE06 supercell at one k-point, with the atoms relaxed from where r²SCAN left them after a search in PBEsol, and corrected for its size, with r²SCAN's changes of energy in a larger supercell of 128 atoms at four k-points", "program": "Our DFT code, after the semilocal runs in VASP 6.6.1, with our own scripts for the search, the relaxations and the size correction", "known_error": "As it's run here, 10 levels of interstitial hydrogen were 0.06 eV from measured ones on average, or 23% of their mean depth. The tests of the method as it's run here weren't blind: the calculation, and our rules for which values count, were refined after results on those cases had been seen, though nothing was fitted to them. With an earlier build of VASP, no larger supercell and the atoms held, a blind test passed our mark on hydrogen in eight semiconductors, whose depths were 0.09 eV from measured ones on average (20% of the mean depth)."}, "values": {"host_band_gap_eV": 1.36, "stable_charges": [1, -1], "transition_levels": [{"charges": "+1/-1", "above_valence_band_eV": 0.91, "below_conduction_band_eV": 0.45}]}}, "DD-RSH-CAM": {"method": {"name": "DD-RSH-CAM supercell at one k-point, with the atoms relaxed from where r²SCAN left them after a search in PBEsol, and corrected for its size, with r²SCAN's changes of energy in a larger supercell of 128 atoms at four k-points", "program": "Our DFT code, after the semilocal runs in VASP 6.6.1, with our own scripts for the search, the relaxations and the size correction", "known_error": "As it's run here, 10 levels of interstitial hydrogen were 0.18 eV from measured ones on average, or 67% of their mean depth, and mostly too deep. We count that as a miss. The tests of the method as it's run here weren't blind: the calculation, and our rules for which values count, were refined after results on those cases had been seen, though nothing was fitted to them. With an earlier build of VASP, no larger supercell and the atoms held, a blind test passed our mark on hydrogen in eight semiconductors, whose depths were 0.13 eV from measured ones on average (29% of the mean depth)."}, "values": {"host_band_gap_eV": 1.57, "stable_charges": [1, -1], "transition_levels": [{"charges": "+1/-1", "above_valence_band_eV": 0.89, "below_conduction_band_eV": 0.68}]}}}, "agreement": "The functionals r²SCAN, HSE06 and DD-RSH-CAM agree that this defect can turn positive (a donor level) or negative (an acceptor level), and that it is stable at a charge of +1 and −1. A level counts here however deep it is, and needn't dope the crystal. The one level that can be compared is (+1/−1): r²SCAN, HSE06 and DD-RSH-CAM put it 63%, 67% and 57% of the way up their gaps, and differ by 10% of the gap. These results aren't independent: the hybrids start from r²SCAN's structures and spins, or from each other's, and try no other charge, and r²SCAN takes HSE06's band edges.", "formation_energy_from_the_elements_in_mid_gap": {"about": "The guest comes from its element at 0 K, and any atom that it replaces returns to its own, so no compound limits their chemical potentials. The Fermi level is in the middle of HSE06's gap, and each method has its own lowest charge there. The elements have r²SCAN's structures and magnetic orders in each method, but for weak moments and moves worth under 0.05 eV, and any change that r²SCAN found in a larger supercell is added in each. Unless it's noted otherwise, the r²SCAN and rev-vdW-DF2 values are VASP's, shifted by our DFT code's difference from it on single points in r²SCAN. The HSE06 value comes from the same code and supercells as its levels, with no dispersion forces. The rev-vdW-DF2 value comes from single points in VASP on r²SCAN's structures and spins, at each charge within 0.5 eV of the lowest in r²SCAN. HSE06's and rev-vdW-DF2's formation energies haven't been checked against measurements.", "r²SCAN": {"program": "VASP, shifted towards our DFT code", "charge": 1, "energy_eV": 1.43}, "HSE06": {"program": "our DFT code", "charge": 1, "energy_eV": 1.43, "by_charge_with_fermi_level_at_valence_band_top_eV": {"+1": 0.75, "−1": 2.56}}, "rev-vdW-DF2": {"program": "VASP, shifted towards our DFT code", "charge": 1, "energy_eV": 1.45}, "agreement": {"on_the_sign": "they agree", "spread_eV": 0.02, "spread_as_percent_of_the_mean_size": 1}}, "explaining_quantities": {"about": "These are for the first supercell, and the charges that came out stable, except those whose energy is only an estimate. Each functional relaxes from the last one's structure, and stops once it's predicted to gain under 8 meV more (16 in r²SCAN, after its first step), so distances may be a few hundredths of an Å off its own minimum, or still the last one's. One k-point can split bonds that should be equal, by as much as 6% for a soft centre in a narrow gap, and so a splitting of that size doesn't show a real distortion. A guest's move off its site may be false too. Orbitals are Kohn–Sham ones at the supercell's one k-point, which misses the band edges, and count from that functional's own valence-band top with no correction for the cell's charge, so they aren't transition levels. The nearest atoms needn't all be bonded.", "host_band_edges_on_r²SCAN's_structure_with_the_mean_potentials_aligned": {"r²SCAN": {"valence_band_top_eV": 0.0, "conduction_band_bottom_eV": 0.93}, "HSE06": {"valence_band_top_eV": -0.17, "conduction_band_bottom_eV": 1.19}}, "host_static_permittivity_in_r²SCAN_principal_values": [13.6, 13.6, 13.6], "r²SCAN": {"moments_and_shares": "within VASP's atomic spheres", "by_charge": {"+1": {"nearest_atoms_Å": {"As": [1.54, 3.02], "Ga": [1.83, 3.05]}, "largest_move_of_a_host_atom_Å": 0.51, "the_cell's_moment_μB": 0, "highest_filled_orbital": {"eV": -0.21, "percent_on_the_guest": 0}, "lowest_empty_orbital": {"eV": 1.42, "percent_on_the_guest": 3}}, "-1": {"nearest_atoms_Å": {"Ga": [1.66, 2.46, 2.47, 2.59]}, "largest_move_of_a_host_atom_Å": 0.68, "the_cell's_moment_μB": 0, "highest_filled_orbital": {"eV": -0.09, "percent_on_the_guest": 0}, "lowest_empty_orbital": {"eV": 1.88, "percent_on_the_guest": 0}}}}, "HSE06": {"moments_and_shares": "Hirshfeld's and Voronoi's, in our DFT code", "by_charge": {"+1": {"nearest_atoms_Å": {"As": [1.51, 3.04], "Ga": [1.87, 3.03]}, "largest_move_of_a_host_atom_Å": 0.52, "the_cell's_moment_μB": 0, "highest_filled_orbital": {"eV": -0.28, "percent_on_the_guest": 0}, "lowest_empty_orbital": {"eV": 1.91, "percent_on_the_guest": 12}}, "-1": {"no_atom_moved_in_this_functional": true, "nearest_atoms_Å": {"Ga": [1.66, 2.46, 2.47, 2.59]}, "largest_move_of_a_host_atom_Å": 0.68, "the_cell's_moment_μB": 0, "highest_filled_orbital": {"eV": -0.15, "percent_on_the_guest": 0}, "lowest_empty_orbital": {"eV": 2.33, "percent_on_the_guest": 1}}}}, "DD-RSH-CAM": {"moments_and_shares": "Hirshfeld's and Voronoi's, in our DFT code", "by_charge": {"+1": {"nearest_atoms_Å": {"As": [1.5, 3.03], "Ga": [1.87, 3.03]}, "largest_move_of_a_host_atom_Å": 0.51, "the_cell's_moment_μB": 0, "highest_filled_orbital": {"eV": -0.26, "percent_on_the_guest": 0}, "lowest_empty_orbital": {"eV": 1.95, "percent_on_the_guest": 12}}, "-1": {"nearest_atoms_Å": {"Ga": [1.69, 2.44, 2.45, 2.56]}, "largest_move_of_a_host_atom_Å": 0.69, "the_cell's_moment_μB": 0, "highest_filled_orbital": {"eV": -0.14, "percent_on_the_guest": 0}, "lowest_empty_orbital": {"eV": 2.39, "percent_on_the_guest": 1}}}}}, "structure": {"host": {"relaxed_in": "r²SCAN", "relaxed_by": "our DFT code", "cell": {"a": 5.668}, "sites": [["Ga", "4a", 0, 0, 0], ["As", "4c", 0.25, 0.25, 0.25]], "starting_structure": "a measured one from the Crystallography Open Database"}, "defect_in_r²SCAN": {"supercell_vectors_Å": [[-8.502, 0.0, 8.502], [0.0, 8.502, 8.502], [-8.502, 8.502, 0.0]], "the_16_nearest_atoms_from_the_guest_by_charge_Å": {"+1": [["As", -0.66, -0.97, 1.0], ["Ga", 1.28, 0.97, -0.88], ["As", -0.45, 2.14, -2.07], ["Ga", -1.95, -2.27, -0.63], ["Ga", -1.93, 0.69, 2.31], ["As", 2.44, -0.78, -2.04], ["Ga", 1.07, -2.2, 2.27], ["As", 2.44, 2.11, 0.88], ["As", -3.27, -0.75, -2.01], ["As", -3.26, 2.08, 0.81], ["Ga", -1.84, 0.64, -3.44], ["Ga", -1.84, 3.52, -0.58], ["As", -0.43, -3.6, -2.01], ["Ga", 0.96, -2.17, -3.43], ["As", -0.42, 2.07, 3.66], ["Ga", 0.96, 3.52, 2.25]], "-1": [["Ga", -0.93, 1.0, -0.94], ["Ga", -1.32, -1.43, 1.51], ["Ga", 1.52, -1.43, -1.33], ["Ga", 1.53, 1.43, 1.52], ["As", -2.83, -0.06, 0.16], ["As", 0.16, -0.06, -2.84], ["As", 0.09, -2.85, 0.09], ["As", 0.14, 2.9, 0.14], ["As", 2.93, 0.0, 0.09], ["As", 0.09, 0.0, 2.93], ["As", -2.55, 2.66, -2.56], ["Ga", -4.18, -1.44, -1.32], ["Ga", -1.32, -1.44, -4.18], ["Ga", -1.32, -4.27, -1.32], ["Ga", -4.2, 1.4, 1.52], ["Ga", 1.52, 1.4, -4.2]]}}}, "notes": {"on all the methods": ["Charges from +1 to −1 were calculated, in a supercell of 54 atoms whose images lie 12.0 Å apart. There, at one mean-value k-point, away from Γ, VASP relaxed 51 defect structures with PBEsol, and then, with r²SCAN, the best at each charge that the defect held. A relaxation stops, often at its first step in the second functional, once it is predicted to gain under 4 meV more in the first or 8 meV in the second (16 after its first step), and that gain is counted. One that runs out of steps may have up to 50 meV left. The size correction (after Kumagai and Oba) uses a static permittivity of 13.6. Of the structures in PBEsol, 36 began from random places, at charges of +1, 0 and −1. Where PBEsol left other forms near the best there, the lowest few were relaxed in r²SCAN too. Last, three in PBEsol began from the best structure of a nearby charge. That stage found no clearly lower state that is counted. Since the first supercell's size can decide between close structures, two more of them, at a charge of +1, were relaxed in r²SCAN in a larger one too. No clearly lower state came of that.", "Only the nearest neighbours are listed, so longer bonds may be left out.", "Every value leaves out spin–orbit coupling, which in r²SCAN narrows the host's gap by 0.11 eV (11%).", "The host was relaxed with its symmetry kept. On a coarser k-mesh that both codes took, VASP's gap with the supercell's PAW files differs from our DFT code's in HSE06 by −0.016 eV (−1.2%), and in DD-RSH-CAM by −0.075 eV (−4.7%). The conduction-band bottom is set by our DFT code's gap, so depths below it from VASP's cells would change by as much against VASP's own.", "DD-RSH-CAM's share of exact exchange comes from the electronic permittivity in r²SCAN, and wasn't made self-consistent. Fitted to the screening in the random-phase approximation on r²SCAN's bands, its inverse range is 1.20 Å⁻¹.", "The search can still miss a lower structure. In 91 settled defects of a random sample, twelve further random starting structures at each charge that they held lowered the least energy at some Fermi level by over 0.1 eV in 11, in r²SCAN's first supercell. The median of those falls was 0.4 eV (17% of the gap), and the largest 1.9 eV. Counting unstable charges too, 27 of 424 states fell by over 0.1 eV. This record's values include no such further random structures.", "To scale any error here, 0.1 eV is 7.4% of this crystal's gap in HSE06. The tests and other runs of ours that the methods' notes cite mostly used earlier builds of the programs."], "on r²SCAN": ["Aligned by the mean electrostatic potential, HSE06's valence-band top lies 0.17 eV below r²SCAN's, and its conduction-band bottom 0.25 eV above r²SCAN's, whose gap is 0.93 eV with the supercell's settings. Unless it is said below, a deep level stays put while those edges move, so its depth changes by that edge's shift.", "With r²SCAN, VASP also relaxed the states that are stable or nearly so in a larger supercell, of 128 atoms whose images lie 16.0 Å apart, and corrected them likewise. That changed their energies by +0.05 eV at +1, +0.08 eV at 0 and +0.04 eV at −1. In that cell they and the perfect crystal were last relaxed with four k-points in place of one, which by itself changed their energies by up to 0.07 eV. The results include those changes, while the structures are the first cell's. Any other charge takes the change of the nearest one that was repeated. Counting from the valence-band top, the first cell alone gave (+1/−1) at 0.86 eV.", "The level (+1/−1) takes more than one electron at once (negative U), and there the charge 0 lies 0.38 eV higher with its electron self-trapped (and its self-interaction taken out).", "At a charge of +1, it has 1 As at 1.54 Å and 1 Ga at 1.83 Å. At a charge of −1, it has 1 Ga at 1.66 Å.", "These further numbers aren't settled. The distortion that traps the electron costs 0.41 eV, so that its light would peak at 0.82 eV.", "With the Fermi level at the valence-band top, the formation energy is 2.70 eV at a charge of 0. By these runs that charge is never stable.", "H₂ is taken as no richer than at 1000 K and 1 bar, and all else is at 0 K.", "The chemical potentials rest on energies at 0 K in r²SCAN, by our DFT code, of the elements, the host and any competing phases, each relaxed within its symmetry and searched for lower magnetic states in small cells. Those phases were picked from lists of known and predicted crystals by earlier calculations and learned potentials' estimates, so one may have been missed. Unmeasured cells that seem to be only the host with a little of the guest weren't counted."], "on HSE06": ["Our DFT code then relaxed the perfect cell and four of the defect's structures in HSE06, on the same lattice. The perfect cell's atoms hardly moved. The valence-band top is the perfect cell's highest level, moved by HSE06's step from its k-point to the true top, and the gap of 1.4 eV is HSE06's by our DFT code.", "At each structure's end our DFT code searched for a lower electronic state, with the net spin free. The atoms were held in that search, so it can miss a state that is lower only once they have moved. For the states that count it found none more than 0.03 eV lower.", "With r²SCAN, VASP also relaxed the states that are stable or nearly so in a larger supercell, of 128 atoms whose images lie 16.0 Å apart, and corrected them likewise. That changed their energies by +0.05 eV at +1, +0.08 eV at 0 and +0.04 eV at −1. In that cell they and the perfect crystal were last relaxed with four k-points in place of one, which by itself changed their energies by up to 0.07 eV. HSE06 wasn't run in that cell, and its energies at those charges are given the same changes. Any other charge takes the change of the nearest one that was repeated.", "As the Fermi level rises through the gap, the defect's charge goes from +1 to −1. (+1/−1) lies 0.91 eV above the valence-band top and 0.45 eV below the conduction-band bottom. It takes more than one electron at once (negative U), and there the charge 0 lies 0.44 eV higher by a hydrogen-like estimate.", "Counting from the valence-band top, the study from r²SCAN's energies, in the same gap, has (+1/−1) at 0.86 eV.", "At a charge of +1, it has 1 As at 1.51 Å. At a charge of −1, it has 1 Ga at 1.66 Å.", "The defect's own relaxation in HSE06 gained 0.01 eV at +1, 0.01 eV at 0 and 0.00 eV at −1.", "From H₂ gas at 1000 K and 1 bar, whatever else that would form, H⁺ costs 1.46 eV with the Fermi level at the valence-band top."], "on DD-RSH-CAM": ["Our DFT code then relaxed the perfect cell and four of the defect's structures in DD-RSH-CAM, on the same lattice. The perfect cell's atoms hardly moved. The valence-band top is the perfect cell's highest level, moved by DD-RSH-CAM's step from its k-point to the true top, and the gap of 1.6 eV is DD-RSH-CAM's by our DFT code. DD-RSH-CAM's share of exact exchange falls from 100% at short range to 9% at long range, which is the inverse of the crystal's electronic permittivity, and is half way between at 0.4 Å.", "At each structure's end our DFT code searched for a lower electronic state, with the net spin free. The atoms were held in that search, so it can miss a state that is lower only once they have moved. For the states that count it found none more than 0.03 eV lower.", "With r²SCAN, VASP also relaxed the states that are stable or nearly so in a larger supercell, of 128 atoms whose images lie 16.0 Å apart, and corrected them likewise. That changed their energies by +0.05 eV at +1, +0.08 eV at 0 and +0.04 eV at −1. In that cell they and the perfect crystal were last relaxed with four k-points in place of one, which by itself changed their energies by up to 0.07 eV. DD-RSH-CAM wasn't run in that cell, and its energies at those charges are given the same changes. Any other charge takes the change of the nearest one that was repeated.", "As the Fermi level rises through the gap, the defect's charge goes from +1 to −1. (+1/−1) lies 0.89 eV above the valence-band top and 0.68 eV below the conduction-band bottom. It takes more than one electron at once (negative U), and there the charge 0 lies 0.57 eV higher.", "Counting from the valence-band top, the study from r²SCAN's energies, in HSE06's gap of 1.4 eV, has (+1/−1) at 0.86 eV. That puts (+1/−1) 0.50 eV below HSE06's conduction-band bottom.", "At a charge of +1, it has 1 As at 1.50 Å. At a charge of −1, it has 1 Ga at 1.69 Å.", "The defect's own relaxation in DD-RSH-CAM gained 0.01 eV at +1, 0.01 eV at 0 and 0.01 eV at −1.", "From H₂ gas at 1000 K and 1 bar, whatever else that would form, H⁺ costs 1.49 eV with the Fermi level at the valence-band top."]}, "run_times": ["HSE06 single point, with a search for lower states, in our DFT code (54 atoms): 340 s on 8 vCPUs (AMD EPYC).", "HSE06 relaxation, with a search for lower states, in our DFT code (54 atoms): 143 s on 8 vCPUs (AMD EPYC).", "HSE06 band edges of the host in our DFT code (2 atoms): 9 s on 16 vCPUs (AMD EPYC).", "HSE06 relaxation, with a search for lower states, in our DFT code, 3 runs (55 atoms): 19 to 31 s each on one H100.", "HSE06 relaxation, with a search for lower states, in our DFT code (55 atoms): 16 s on one H200.", "DD-RSH-CAM single point, with a search for lower states, in our DFT code (54 atoms): 361 s on 8 vCPUs (AMD EPYC).", "DD-RSH-CAM relaxation, with a search for lower states, in our DFT code (54 atoms): 197 s on 8 vCPUs (AMD EPYC).", "DD-RSH-CAM band edges of the host in our DFT code (2 atoms): 8 s on 16 vCPUs (AMD EPYC).", "DD-RSH-CAM relaxation, with a search for lower states, in our DFT code, 3 runs (55 atoms): 23 to 38 s each on one H100.", "DD-RSH-CAM relaxation, with a search for lower states, in our DFT code (55 atoms): 35 s on one H200.", "HSE06 single point of a reference in our DFT code (2 atoms): 5 s on 8 vCPUs (AMD EPYC).", "DD-RSH-CAM single point of a reference in our DFT code (2 atoms): 6 s on 8 vCPUs (AMD EPYC).", "r²SCAN single point, with a search for lower states, in our DFT code, 3 runs (54 to 55 atoms): 44 to 45 s each on 8 vCPUs (AMD EPYC).", "r²SCAN single point of a reference in our DFT code (2 atoms): 4 s on 8 vCPUs (AMD EPYC)."]}